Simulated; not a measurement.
{"formula": "C6H4HgN4S2", "space_group": "C2/c", "property": "lattice thermal conductivity", "of": {"temperature_K": 300}, "method": {"name": "the phonons' Boltzmann equation with three-phonon, four-phonon and isotope scattering, and wave-like tunnelling between branches, on forces from r²SCAN+rVV10", "program": "The DFT code, phono3py 4.13 and FourPhonon 1.3, with our own scripts for the force constants", "known_error": "In our tests near 300 K, some in PBEsol, crystals that were too anharmonic for this method or had imaginary modes came out at 0.3 to 4 times the measured value."}, "notes": ["Wavevectors q are in the reciprocal axes of the conventional cell.", "The values leave out spin–orbit coupling.", "The remaining notes are on the crystal's structure and ground state.", "The gap in r²SCAN+rVV10 is typically 20 to 30% too narrow, by our tests."], "caution": "Some of these results are doubtful; see the notes after them.", "values": {"conductivity_W_per_m_K": null}, "structure": {"cell": {"a": 11.881, "b": 7.935, "c": 10.91, "beta": 118.9}, "sites": [["Hg", "4e", 0, 0.1043, 0.25], ["C", "8f", 0.0575, 0.4922, 0.8694], ["C", "8f", 0.0588, 0.317, 0.8691], ["C", "8f", 0.1588, 0.0435, 0.6078], ["N", "4e", 0, 0.4215, 0.25], ["N", "4e", 0, 0.7701, 0.25], ["N", "8f", 0.1266, 0.1354, 0.5125], ["H", "8f", 0.1039, 0.4358, 0.4658], ["H", "8f", 0.1073, 0.2469, 0.9663], ["S", "8f", 0.2101, 0.0844, 0.2429]], "relaxed_in": "r²SCAN+rVV10", "starting_structure": "a measured one from the Crystallography Open Database"}, "ground_state": {"method": "r²SCAN+rVV10", "program": "dft", "energy_above_hull_meV_per_atom": 305, "magnetic_order": "none"}, "notes_on_the_results": {"notes": ["The conductivity isn't settled, since the calculation gives its phonons a mean width of 22.6% of their frequencies, counting none as over 100%, which is too wide for the method, whose limit is 8%. That width may be the method's error, since the crystal has stiff bonds, with phonons up to 3180 cm⁻¹, and where such bonds swing, as in a molecular ion, this method can overstate four-phonon scattering. Without four-phonon scattering, whose calculated rates are unsure once they are so high, the mean width would be 3.7%. The fitted force constants give no imaginary phonon.", "Much of the heat would pass by tunnelling between modes, which this method overestimates in a crystal of weakly bound layers, chains or molecules. The solution itself came to 1.03 W/(m K), as a mean over directions. That and the figures below may be far off, and count as no values. In our tests, crystals that were too anharmonic mostly came out at 0.4 to 0.9 times their measured conductivities, but CuI at 4 times. The force constants were fitted to the forces in 70 randomly displaced supercells, with Born charges found by perturbation theory with r²SCAN.", "By direction, the solution came to 0.28 W/(m K) along a, 1.07 along b and 1.44 along c, and its principal values are 0.28, 1.07 and 1.76. The lowest lies 1° from a. The lowest isn't settled, since much of it is tunnelling between modes, which this method overestimates across weakly bound layers or chains.", "The heat capacity is 1.62 MJ/(m³ K). In displacements as large as classical thermal motion's, the cubic forces are 15% of the harmonic ones. The strongest bonds set that figure, which says little of a loosely held atom. Over all the modes, most of which carry little heat, the phonons' widths are on average 22.6% of their frequencies, and would be 3.7% without four-phonon scattering. Four-phonon collisions make 42% of the scattering of those that carry the heat.", "Half of the heat is carried by phonons below 23 cm⁻¹, and nine tenths below 67, in a spectrum that reaches 3180 and whose widest gap runs from 2141 to 3160. Half is carried by free paths of over 6.0 nm, in modes that hold 0.58% of the heat capacity. Half is carried by phonons that are faster than 1.5 km/s, and half by those that live longer than 3.5 ps. These medians follow whichever modes still carry the heat, so more scattering can raise them.", "By frequency, in steps of 20 cm⁻¹ from zero, the shares of the heat are 33, 48, 9, 2, 2, 2 and 2%, with 3% above 140. By branch, counted from the lowest at each wavevector, the first 6 carry 28, 30, 13, 12, 3 and 2%, and the other 96 together 11%.", "These are the 8 modes with the largest shares of the heat on this mesh of 150 wavevectors, each with its number of equivalent wavevectors, its frequency, speed and lifetime, and their joint share: branch 2 at q = (1/3, 0, −1/5), ×2, 15 cm⁻¹, 1.8 km/s, 18 ps, 6.9%; branch 3 at q = (0, 0, 1/5), ×2, 22 cm⁻¹, 2.9 km/s, 7.3 ps, 5.1%; branch 2 at q = (0, 0, 1/5), ×2, 14 cm⁻¹, 1.9 km/s, 14 ps, 4.1%; branch 1 at q = (0, 0, 1/5), ×2, 10 cm⁻¹, 1.5 km/s, 21 ps, 3.8%; branch 2 at q = (0, 1/5, 0), ×2, 17 cm⁻¹, 1.8 km/s, 10 ps, 3.6%; branch 1 at q = (0, 1/5, 0), ×2, 10 cm⁻¹, 1.3 km/s, 18 ps, 3.1%; branch 1 at q = (1/3, 0, −1/5), ×2, 11 cm⁻¹, 1.2 km/s, 16 ps, 3.1%; branch 1 at q = (1/3, 0, 0), ×2, 15 cm⁻¹, 1.6 km/s, 9.6 ps, 2.6%. The modes nearest Γ also stand for the longer waves that the mesh misses, so their shares, and those of the lowest frequencies, depend on the mesh. The four-phonon rates are sampled at random, so the lifetime and share of a mode that is scattered mostly that way can be far off.", "It would be 22% higher without four-phonon scattering, the same with one isotope of each element, and the same by relaxation times. Tunnelling between modes gives 80% of it, or 0.82 W/(m K), which is left out of the shares of the heat above. Our own correction for the longest sound waves, which phono3py's mesh samples poorly, gives 4% of the conductivity. In grains of 100 nm, whose walls scatter every phonon, it is 1.01 W/(m K), or 98% as much. That includes 0.82 W/(m K) of tunnelling, which was calculated again with the walls' scattering added to the modes' widths. Of the heat in those grains, tunnelling aside, half is carried below 26 cm⁻¹ and nine tenths below 75, and the lowest three branches carry 68%. Tunnelling isn't calculated again for the mean values without four-phonon scattering and with one isotope of each element, but is held at 0.82 W/(m K).", "By the fitted force constants, the lowest optical mode at Γ is 26 cm⁻¹, with 68% of its kinetic energy on Hg and 15% on S; and the lowest mode of the waves that double the cell, at q = (0, 0, 1/2), is 22 cm⁻¹, moving the atoms mostly along a, with 60% of its kinetic energy on Hg, 16% on S and 14% on C. Under 40 cm⁻¹ the fit can be off by tens of cm⁻¹, and can hide a weak instability. A mode can be low because its atoms are heavy, so these shares needn't show which atom is held most loosely.", "At 300 K its phonons are strongly damped. Heat then also shifts their frequencies, which is left out, and can change the value by a third or more. The widths and the four-phonon share may be too high, and the conductivity too low, since the crystal has stiff bonds, with phonons up to 3180 cm⁻¹, and where such bonds swing, as in a molecular ion, this method can overstate four-phonon scattering. Hydrogen's zero-point motion is large, and its effect on the force constants is left out. In our test, r²SCAN gave LiH 1.5 times its measured conductivity, and NaH 3 times a pressed pellet's.", "A separate calculation of its harmonic spectrum, by frozen waves, found no imaginary mode at its own wavevectors."]}, "run_times": {"this_property": ["Drawing of randomly displaced supercells: 3 s on 4 vCPUs (AMD EPYC).", "r²SCAN+rVV10 single point, 74 runs: from 6 s (136 atoms, 1 k-point) to 33 s (170 atoms, 4 k-points) on 16 vCPUs, summing to 16 min.", "r²SCAN DFPT permittivity and Born charges with their ground state (34 atoms, 45 k-points, further k-points of its own for the field's response): 36 s on 16 vCPUs (AMD EPYC).", "phono3py and FourPhonon, phonon Boltzmann transport with three-phonon scattering and randomly sampled four-phonon processes, after a fit of force constants to given forces (34 atoms, 150 three-phonon q-points): 14 min on 16 vCPUs (AMD EPYC).", "Together these used 8.0 vCPU-hours."]}}